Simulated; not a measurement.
{"formula": "Sr2ZrVO6", "space_group": "P-1", "property": "phonon spectrum", "method": {"name": "harmonic phonons by finite displacements in r²SCAN+U", "program": "The DFT code for the forces and phonopy 4.13 for the interpolation, with our own scripts for the force constants and sums", "known_error": "In our tests of r²SCAN on magnetic insulators, mostly with a U, the highest optical frequency at Γ, without any longitudinal shift, was typically 1% from the measured one and at worst 35% (17 crystals), and the entropy, which lacks the spins' part, up to 22% too low (4)."}, "notes": ["The force constants are from frozen waves at 8 distinct wavevectors, on a superlattice that is at least 11 Å across.", "The LO–TO splitting is from Born charges and ε∞ found by perturbation theory with PBEsol+U, on the crystal as relaxed in PBEsol+U, with a U of 2.4 eV on V, so the longitudinal modes and the highest frequency are less sure than the rest.", "The sums over the modes are given whether or not the crystal survives to each temperature, and leave out anharmonicity, thermal expansion and the spins' part.", "An instability between the calculated wavevectors could be missed, as could a weak one to a uniform strain.", "The Debye temperature is that of a Debye spectrum with the same mean frequency, and can lie far from the usual one, which rests on the sound waves.", "Wavevectors q are in the reciprocal axes of the conventional cell.", "The remaining notes are on the crystal's structure and ground state.", "The crystal's structure is within 0.1 Å of space group C2/m.", "r²SCAN+U can choose the wrong magnetic order, or give one to a crystal that really has none.", "A U can give moments to a compound with one d electron that really has none, as it does the metal SrVO₃, and VO₂, whose ions really pair.", "With a U, an order of the d orbitals can distort a crystal far more than it really does."], "caution": "Some of these results are doubtful; see the notes after them.", "values": {"has_imaginary_modes": false, "highest_frequency_cm-1": 820, "optical_frequencies_at_gamma_cm-1": [21, 57, 119, 136, 138, 138, 143, 165, 172, 188, 208, 229, 246, 282, 298, 361, 364, 397, 398, 403, 412, 517, 522, 531, 533, 564, 819], "frequencies_at_zone_boundary_cm-1": {"q = (1/2, 1/2, 0)": [44, 91, 102, 106, 109, 126, 136, 160, 163, 166, 206, 216, 229, 263, 271, 281, 293, 303, 306, 311, 427, 432, 440, 470, 503, 517, 519, 538, 729, 798], "q = (1/2, 1/2, 1/2)": [57, 89, 105, 106, 107, 130, 134, 142, 147, 157, 230, 254, 269, 278, 284, 294, 302, 302, 310, 321, 405, 414, 442, 470, 506, 513, 523, 577, 756, 775], "q = (0, 1/2, 0)": [78, 98, 100, 104, 108, 114, 158, 177, 181, 185, 197, 230, 233, 253, 266, 272, 322, 326, 350, 361, 371, 383, 431, 469, 498, 540, 545, 554, 778, 787], "q = (0, 1/2, 1/2)": [78, 97, 97, 104, 109, 113, 156, 176, 182, 184, 197, 226, 232, 254, 266, 272, 324, 326, 349, 363, 370, 383, 432, 470, 498, 540, 545, 553, 778, 787], "q = (1/2, 0, 0)": [84, 95, 101, 102, 108, 113, 166, 170, 179, 188, 200, 221, 239, 266, 272, 276, 297, 322, 328, 356, 374, 387, 430, 476, 506, 538, 538, 555, 782, 791], "q = (0, 0, 1/2)": [84, 87, 95, 103, 106, 129, 139, 160, 173, 188, 200, 202, 242, 251, 269, 273, 278, 292, 317, 330, 406, 419, 437, 474, 507, 514, 517, 521, 729, 794], "q = (1/2, 0, 1/2)": [84, 95, 99, 103, 109, 114, 165, 172, 182, 186, 202, 222, 239, 265, 272, 276, 296, 323, 329, 358, 374, 387, 429, 475, 506, 538, 538, 556, 781, 791]}, "dispersion_cm-1": {"(ζ, 0, 0)": {"ζ = 0": [0, 0, 0, 21, 57, 132, 136, 138, 143, 146, 167, 188, 193, 216, 245, 272, 294, 347, 363, 381, 398, 403, 412, 449, 517, 522, 532, 564, 727, 819], "ζ = 1/4*": [63, 65, 94, 104, 111, 119, 136, 142, 155, 158, 171, 203, 219, 229, 273, 286, 296, 323, 350, 352, 394, 401, 421, 464, 509, 525, 538, 564, 745, 814], "ζ = 1/2": [84, 95, 101, 102, 108, 113, 166, 170, 179, 188, 200, 221, 239, 266, 272, 276, 297, 322, 328, 356, 374, 387, 430, 476, 506, 538, 538, 555, 782, 791]}, "(0, ζ, 0)": {"ζ = 0": [0, 0, 0, 21, 57, 129, 136, 138, 143, 144, 166, 188, 191, 222, 246, 272, 294, 340, 362, 397, 398, 403, 412, 443, 517, 529, 531, 564, 713, 819], "ζ = 1/4*": [64, 67, 93, 97, 114, 116, 139, 144, 152, 154, 175, 202, 212, 240, 272, 282, 302, 318, 352, 365, 395, 406, 420, 456, 504, 532, 541, 562, 735, 814], "ζ = 1/2": [78, 98, 100, 104, 108, 114, 158, 177, 181, 185, 197, 230, 233, 253, 266, 272, 322, 326, 350, 361, 371, 383, 431, 469, 498, 540, 545, 554, 778, 787]}, "(0, 0, ζ)": {"ζ = 0": [0, 0, 0, 21, 57, 119, 136, 138, 138, 143, 172, 175, 188, 208, 246, 280, 283, 343, 364, 397, 398, 403, 412, 451, 517, 522, 531, 564, 703, 819], "ζ = 1/4*": [61, 70, 104, 112, 118, 127, 134, 142, 146, 157, 176, 190, 210, 220, 263, 266, 285, 291, 344, 362, 403, 415, 431, 464, 514, 515, 523, 541, 723, 805], "ζ = 1/2": [84, 87, 95, 103, 106, 129, 139, 160, 173, 188, 200, 202, 242, 251, 269, 273, 278, 292, 317, 330, 406, 419, 437, 474, 507, 514, 517, 521, 729, 794]}}, "density_of_states": {"bin_width_cm-1": 50, "percent_of_modes": [0, 8, 14, 12, 11, 10, 9, 7, 4, 5, 11, 2, 0, 0, 1, 4, 1]}, "mean_frequency_cm-1": 312, "mean_frequency_by_element_cm-1": {"Sr": 124, "Zr": 237, "V": 313, "O": 387}, "debye_temperature_of_the_mean_frequency_K": 598, "widest_gap_cm-1": 117, "branch_groups": [{"branches": 24, "range_cm-1": [0, 481], "kinetic_energy_percent": {"O": 51, "Sr": 25, "Zr": 12, "V": 12}}, {"branches": 4, "range_cm-1": [495, 586], "kinetic_energy_percent": {"O": 96}}, {"branches": 2, "range_cm-1": [703, 820], "kinetic_energy_percent": {"O": 95}}], "zero_point_energy_meV_per_atom": 58.0, "vibrational_free_energy_meV_per_atom": {"50 K": 58, "100 K": 56, "200 K": 45, "298 K": 26, "600 K": -71, "1000 K": -255}, "vibrational_entropy_J_per_K_mol_atoms": {"50 K": 1.5, "100 K": 5.9, "200 K": 15.0, "298 K": 22.4, "600 K": 37.9, "1000 K": 50.1}, "isochoric_heat_capacity_J_per_K_mol_atoms": {"50 K": 3.6, "100 K": 9.5, "200 K": 16.7, "298 K": 20.2, "600 K": 23.5, "1000 K": 24.4}, "isochoric_specific_heat_at_298_K_J_per_g_K": 0.488, "mean_on_site_force_constant_N_per_m": {"Sr": 97, "Zr": 373, "V": 346, "O": 174}, "rms_displacement_along_one_axis_at_298_K_Å": null, "rms_displacement_along_one_axis_at_0_K_Å": null, "rms_displacement_by_axis_at_298_K_Å": null}, "structure": {"cell": {"a": 5.59, "b": 5.599, "c": 5.637, "alpha": 119.17, "beta": 119.09, "gamma": 91.09}, "sites": [["Sr", "2i", 0.2512, 0.7506, 0.5016], ["Zr", "1a", 0, 0, 0], ["V", "1e", 0.5, 0.5, 0], ["O", "2i", 0.2234, 0.3024, 0.9963], ["O", "2i", 0.2581, 0.2577, 0.5115], ["O", "2i", 0.2957, 0.7832, 0.9998]], "relaxed_in": "r²SCAN+U (U = 1 eV on V)", "starting_structure": "a calculated one from the Materials Project"}, "ground_state": {"method": "r²SCAN+U", "program": "dft", "energy_above_hull_meV_per_atom": 21, "magnetic_order": "antiferromagnetic"}, "notes_on_the_results": {"notes": ["No mode is imaginary at the wavevectors that were calculated. Between them the interpolation dips to 19i cm⁻¹ in a few modes, which is probably its own error. Calculated directly at q = (1/8, −1/8, 0), where it gave 19i, the lowest mode is 20 cm⁻¹.", "The optical frequencies at Γ are without the shift of the longitudinal modes, which takes none above the highest.", "The zone's boundary is listed only where a wave doubles the cell. The softest mode there has 80% of its kinetic energy on O and 20% on Sr. O moves furthest.", "The displacements are unsettled and may be far off, and the sums at 50 to 200 K are less sure than the rest, since they rest on the longest waves, which the interpolation makes too soft.", "The forces are those of its calculated antiferromagnetic order at 0 K.", "Its d or f orbitals are ordered, and how its modes split depends on which of their states the search found.", "The dispersion's lines are in the reciprocal axes of the conventional cell, and run from Γ up to the wave that doubles the primitive cell. A point with * is interpolated, which is least sure for the lowest branches, and can make a real mode imaginary. At ζ = 0 the longitudinal modes have their shift for that direction. Here the interpolation may well make the lowest modes too soft.", "The remaining notes are on the crystal's structure and ground state.", "The crystal's relaxation began in space group Fm-3m with 10 atoms in the primitive cell, and didn't keep that symmetry."]}, "run_times": {"this_property": ["r²SCAN+U single point, 167 runs (spin-polarised): from 58 s (20 atoms, 240 k-points) to 8.8 min (80 atoms, 60 k-points) on 16 vCPUs (AMD EPYC), summing to 9.3 h.", "PBEsol+U single point, 4 runs (20 atoms, spin-polarised): from 11 s (24 k-points, light settings) to 26 s (36 k-points) on 4 vCPUs (AMD EPYC), summing to 69 s.", "PBEsol+U single point (20 atoms, 192 k-points, spin-polarised): 28 s on 16 vCPUs (AMD EPYC).", "PBEsol+U search for the lowest filling of the orbitals, 2 runs (20 atoms, 12 k-points, spin-polarised, light settings): 7 to 87 s each on 4 vCPUs (AMD EPYC).", "PBEsol+U relaxation, 2 runs (20 atoms, spin-polarised): 27 s (150 k-points, 2 steps) and 58 s (72 k-points, 14 steps) on 16 vCPUs (AMD EPYC).", "PBEsol+U single point with band energies, 2 runs (20 atoms, 150 k-points, spin-polarised): 32 s (bands at 75 k-points) and 47 s (bands at 275 k-points) on 16 vCPUs (AMD EPYC).", "PBEsol+U DFPT permittivity and Born charges with their ground state (20 atoms, 96 k-points, further k-points of its own for the field's response, spin-polarised): 2.9 min on 16 vCPUs (AMD EPYC).", "phonopy, phonon spectrum and thermal properties from given force constants (10 atoms): 5 s on 4 vCPUs (Intel Xeon).", "phonopy, phonon density of states from given force constants (10 atoms): 4 s on 4 vCPUs (Intel Xeon).", "phonopy, phonon dispersion from given force constants (10 atoms): 2 s on 4 vCPUs (Intel Xeon).", "Together these used 150 vCPU-hours."]}}